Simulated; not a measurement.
{"formula": "TiNi", "space_group": "Pm-3m", "property": "the elastic constants, and the bulk, shear and Young's moduli", "method": {"name": "small strains, starting from the crystal as relaxed in r²SCAN", "program": "VASP 6.6.1", "run_in": "r²SCAN", "as_run": ["VASP strained the relaxed crystal, in r²SCAN."], "in_general": "The cell is strained slightly along each independent direction, its atoms are relaxed, and the elastic constants are read from the stresses, in the ground state's own method and magnetic order. The moduli are Hill's means for a dense polycrystal at 0 K. They say how a perfect crystal gives at first, and nothing of when it yields or breaks. Our DFT code, VASP or ABINIT gives the forces and stresses, and our own scripts fit the constants to them. Outside our DFT code they also relax the atoms, and they correct VASP's stress for its cutoff."}, "notes": ["VASP strained the relaxed crystal, in r²SCAN."], "structure": {"cell": {"a": 2.988}, "sites": [["Ti", "1a", 0, 0, 0], ["Ni", "1b", 0.5, 0.5, 0.5]], "relaxed_in": "r²SCAN", "starting_structure": "a calculated one from the Materials Project"}, "values": {"bulk_modulus_in_GPa": 175, "shear_modulus_in_GPa": 35, "Young's_modulus_in_GPa": 98}, "notes_on_the_results": {"notes": ["Elastic constants in GPa (atoms relaxed under strains of about 2%): C₁₁ = 205, C₁₂ = 160, C₄₄ = 46.1.", "A polycrystal, by Hill's mean: bulk modulus 175 GPa, shear modulus 34.7 GPa, Young's modulus 97.7 GPa, Poisson's ratio 0.41."]}, "run_times": {"this_calculation": ["The learned potential PET-OMat, finite-difference Hessian to precondition DFT's relaxation, 2 runs (2 atoms): 1 s each on 4 vCPUs (AMD EPYC).", "VASP, r²SCAN relaxation in a fixed cell for the elastic constants, 2 runs (2 atoms, 27×27×27 k-mesh, 1 step): 4.9 to 7.0 min each on 16 vCPUs.", "Together these used 3.2 vCPU-hours."]}}